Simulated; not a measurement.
{"formula": "Sr2TiTaO6", "space_group": "P4/mmm", "property": "altermagnetism and spin splitting", "method": {"name": "r²SCAN+U (U = 1.4 eV on Ti)", "program": "dft", "known_error": "Its classing of a given order agreed with a second analysis for all 137 antiferromagnets in our tests, so it is as sure as the calculated order and structure."}, "notes": ["These values belong to the calculated collinear order, which may well not be the real one, and another order would have others.", "The values leave out spin–orbit coupling.", "The remaining notes are on the crystal's structure and ground state.", "r²SCAN+U can choose the wrong magnetic order, or give one to a crystal that really has none.", "A U can give moments to a compound with one d electron that really has none, as it does the metal SrVO₃, and VO₂, whose ions really pair."], "caution": "The crystal's structure or ground state is in some doubt; see the notes after the results.", "values": {"is_altermagnet": false, "largest_spin_moment_within_a_sphere_μB": 0.45}, "structure": {"cell": {"a": 3.979, "c": 8.007}, "sites": [["Sr", "2g", 0, 0, 0.2301], ["Ti", "1c", 0.5, 0.5, 0], ["Ta", "1d", 0.5, 0.5, 0.5], ["O", "2e", 0, 0.5, 0.5], ["O", "2f", 0, 0.5, 0], ["O", "2h", 0.5, 0.5, 0.254]], "relaxed_in": "r²SCAN+U (U = 1.4 eV on Ti)", "starting_structure": "a calculated one from the Alexandria database"}, "ground_state": {"method": "r²SCAN+U", "program": "dft", "energy_above_hull_meV_per_atom": 26, "magnetic_order": "antiferromagnetic"}, "notes_on_the_results": {"notes": ["In the calculated order, spins are parallel out to 7.96 Å, and opposed in all of the Ti–Ti pairs at 8.01 Å and in none at 8.90 Å. The real crystal's pattern can be another.", "It isn't an altermagnet, since a translation takes one spin's atoms to the other's, which makes the two spins' bands the same at every k-point. None of the orders that were searched is one.", "The remaining notes are on the crystal's structure and ground state.", "The crystal lies 26 meV per atom above another structure of this formula, one from Alexandria in space group P-1.", "The crystal comes out as a metal with its U, which suits insulators: a U favours moments, and an order of charges or orbitals that would open a gap can be missed."]}}